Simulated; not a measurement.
{"formula": "Ba3PdI2", "space_group": "Immm", "property": "relaxed structure and formation energy", "method": {"name": "r²SCAN+rVV10", "program": "our DFT code"}, "notes": ["A learned potential took the relaxation's first steps, and DFT finished it. No distortion of lower symmetry was looked for, except any that an order of spins or orbitals brings, so the crystal may be unstable against one.", "The values with spin–orbit coupling rest on a further run, with no atom moved and the spins started along c. All the others leave it out. In our tests on six compounds, our DFT code and VASP differed by 0.01 eV per atom on average in the coupling's effect on the formation energy.", "The hull is built from a list of measured and predicted phases of these elements, in the same method. Most of those were relaxed by a learned potential and then loosely by DFT, which in a few left the potential's cell as it was.", "In our tests the cohesive energies of 22 transition metals missed by 0.4 eV per atom on average, and a compound carries its elements' errors in proportion.", "The states at the Fermi level are averaged over about 0.1 eV.", "A label such as Ba1 counts that element's sites, in the structure's order.", "The formation energy is relative to bcc Ba, fcc Pd (ferromagnetic in r²SCAN+rVV10, unlike the real metal; the moments lower that metal by about 10 meV per Pd atom) and solid I₂.", "Our list of phases has no other structure of this formula, so none was compared.", "Without a U, r²SCAN+rVV10 can turn an insulating oxide or halide with moments into a metal."], "caution": "Some of these results are doubtful; see the notes after them.", "structure": {"cell": {"a": 4.521, "b": 6.901, "c": 15.715}, "sites": [["Ba", "2a", 0, 0, 0], ["Ba", "4i", 0, 0, 0.3679], ["Pd", "2d", 0.5, 0, 0.5], ["I", "4j", 0.5, 0, 0.1845]], "relaxed_in": "r²SCAN+rVV10", "before_relaxation": {"source": "a calculated one from the Alexandria database", "space_group": "Immm", "cell": {"a": 4.597, "b": 6.905, "c": 16.334}, "sites": [["Ba", "2a", 0, 0, 0], ["Ba", "4i", 0, 0, 0.3687], ["Pd", "2d", 0.5, 0, 0.5], ["I", "4j", 0.5, 0, 0.1867]]}}, "values": {"formation_energy_eV_per_atom": -1.27, "energy_above_hull_meV_per_atom": 0, "cohesive_energy_eV_per_atom": 3.61, "band_gap_eV": 0.0, "states_at_fermi_level_per_eV_per_atom": 0.45, "unenhanced_sommerfeld_coefficient_mJ_per_K2_per_mol_of_atoms": 1.05, "density_g_per_cm3": 5.23, "volume_Å3_per_atom": 40.86, "magnetic_order": "antiferromagnetic", "kind_of_order_is_decided_in_this_method": true, "net_moment_μB_per_formula_unit": 0.0, "formation_energy_with_spin_orbit_eV_per_atom": -1.259, "band_gap_with_spin_orbit_eV": 0.0, "states_at_fermi_level_with_spin_orbit_per_eV_per_atom": 0.44, "dimensions_of_bonding": 3, "is_polar": false, "nearest_neighbours_Å": {"Ba–Pd": 3.07, "Ba–I": 3.55}, "neighbours": {"Ba1": "2 Pd at 3.45 Å and 4 I at 3.68 Å", "Ba2": "2 Pd at 3.07 Å (95° apart) and 4 I (2 at 3.55 and 2 at 3.66 Å)", "Pd": "6 Ba (4 at 3.07 and 2 at 3.45 Å) [octahedron, uneven bonds, angles 85 to 95°]", "I": "6 Ba (2 at 3.55, 2 at 3.66 and 2 at 3.68 Å) [IBa₆ octahedron, angles 76 to 104°]"}, "lowest_mixture_of_other_formulas": [{"formula": "Ba2PdI", "space_group": "R-3m", "share_of_atoms": 0.667, "formation_energy_eV_per_atom": -1.119, "structure_is_from": "OQMD"}, {"formula": "BaI2", "space_group": "Pnma", "share_of_atoms": 0.25, "formation_energy_eV_per_atom": -2.096, "structure_is_from": "the Materials Project"}, {"formula": "Ba", "share_of_atoms": 0.083}], "energy_above_that_mixture_meV_per_atom": 0}, "notes_on_the_results": {"notes": ["Through its 4 I, Ba1 shares edges with 4 Ba, and corners with 12 Ba (Ba–I–Ba 79 to 180°). Through its 4 I, Ba2 shares edges with 5 Ba, and corners with 10 Ba (Ba–I–Ba 76 to 180°). That count leaves out Pd.", "The relaxed crystal is itself among the listed phases, one from Alexandria.", "DFT often gives a metal weak moments that the real one lacks, so this one's may not be real."], "on_the_method": {"known_error": "On compounds with a large volume per atom in our tests, it missed measured formation enthalpies by 0.06 eV per atom and volumes by 1.7% on average. Its competing phases and elements may have used any of our builds. Put on one zero, their energies agreed within 0.13 meV per atom in nine of ten, but about one magnetic run in fifty ended in another state."}}, "run_times": {"relaxation_and_ground_state": ["The learned potential PET-MAD, first guess at the structure, which DFT may not use (6 atoms): 11 s on 4 vCPUs (Intel Xeon).", "Our DFT code, r²SCAN+rVV10 single point, 11 runs: from 9 s (6 atoms, 144 k-points, spin-polarised, light settings) to 2.7 min (12 atoms, 120 k-points, spin-polarised, light settings) on 4 vCPUs, summing to 7.5 min.", "Our DFT code, r²SCAN+rVV10 relaxation, 2 runs (6 atoms, spin-polarised): 46 s (200 k-points, 6 steps) and 65 s (480 k-points, 5 steps) on 4 vCPUs (Intel Xeon 6975P-C).", "Our DFT code, r²SCAN+rVV10 relaxation (6 atoms, 432 k-points, spin-polarised, 4 steps): 4 s on one H100 GPU.", "Our DFT code, r²SCAN+rVV10 relaxation (12 atoms, 240 k-points, spin-polarised, 4 steps): 90 s on 16 vCPUs (Intel Xeon 6975P-C).", "Our DFT code, r²SCAN+rVV10 single point with band energies (12 atoms, 240 k-points, bands at 125 k-points, spin-polarised): 61 s on 16 vCPUs (AMD EPYC).", "Our DFT code, r²SCAN+rVV10 single point with density of states (12 atoms, 54 k-points, 432-point k-mesh for the density of states, spin-polarised): 5 s on one H100 GPU.", "Our DFT code, r²SCAN+rVV10+SOC single point with density of states (12 atoms, 54 k-points, 432-point k-mesh for the density of states): 3.2 min on 16 vCPUs (Intel Xeon).", "Together these used 2.2 vCPU-hours and 9 s of an H100."]}}